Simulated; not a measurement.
{"fragment": "MoO2Cl", "formula": "MoO2Cl", "face": "tetragonal MoSi₂(110)", "about": "Part of a network of reactions for the thermal atomic layer deposition of MoSi2 on itself. The slab was cut from the crystal at rev-vdW-DF2's lattice (a = 3.215, c = 7.867 Å), and is 6.8 Å thick, with its lowest 50% of atoms held and Mo and Si outermost. In rev-vdW-DF2 its surface energy is 8% above that of the lowest face that was tried, (112), at chemical potentials midway between those of the film's equilibria with its two neighbouring solids. In rev-vdW-DF2's tests of this slab with Cl, CO and an adatom, a finer k-mesh than the energies' moved an energy of adsorption by up to 0.005 eV (0.2%), a wider cell (where the site was the same) by 0.007 eV (0.3%), and more held layers by 0.04 eV (2.1%), where the percentages are of those energies' mean size. The film is taken to be this form of the crystal, though it may grow in another, or be amorphous.", "method": "Plane-wave PAW DFT. rev-vdW-DF2 made the structures and vibrations, from starts that learned potentials proposed, and r²SCAN+rVV10, optB88-vdW and RPBE are single points on those structures. optB88-vdW is close kin to rev-vdW-DF2, so their agreement shows little, and RPBE has no dispersion, so it binds large fragments too weakly. A star marks what is adsorbed. Each fragment is alone in its cell on a clean face, where a film that grows is crowded and rough. Energies are electronic, with no zero-point energy unless they say so. The slab is Mo28Si56, with its lowest 42 atoms held, in a cell of 1.25 nm² by 25 Å, with a dipole correction. Its k-mesh is 2×2 shifted for structures and 3×3 for energies, which are extrapolated from a Gaussian smearing of 0.2 eV. Each energy had a search for lower electronic states. rev-vdW-DF2's also tested for a magnet, and the other methods have spin only where it found one. Free molecules and solids were relaxed in rev-vdW-DF2 too, in cells and meshes of their own, and each method has one cutoff for them and the slab. Atoms count as bonded within 1.22 times the sum of their covalent radii plus 0.1 Å, and hollows of different stacking aren't told apart. Wavenumbers are with the slab held still, so by the reduced mass the stretch of a bond to one of its atoms is too low, by up to about half where that atom is much the lighter.", "search": "The learned potential PET-MAD relaxed 112 starts, which were made by docking it at random sites. It then tried 64 changes to the lowest. Another learned potential relaxed 144 more starts. DFT relaxed 5 of the proposed structures.", "known_errors": ["Against 9 binding energies of H, O and small molecules on Ru, Rh and Ir, derived from measurements, the mean absolute error was 0.33 eV (29% of the mean size) in rev-vdW-DF2, 0.49 (43%) in r²SCAN+rVV10, 0.33 (29%) in optB88-vdW and 0.29 (25%) in RPBE. In rev-vdW-DF2, all of them were too strong. RPBE's error is mostly that of NH₃ and two alkanes, which it binds too weakly or not at all. In rev-vdW-DF2, 7 differences between them of over 0.2 eV (0.61 on average) were 25% off, and 100% had the right sign. So rev-vdW-DF2 missed our pass mark (0.2 eV and 25%, with differences under 50% off and 85% right in sign). Trends between faces are barely tested. No measured case had a halogen, a precursor or a large ligand, or was on Mo or a compound.", "In all 26 whole reactions that were checked against tabulated enthalpies (of metal halides, carbonyls and RuO₄), all four methods put the way from the gaseous precursor to the film too far uphill, by a mean 1.6 to 1.9 eV a molecule (47% to 57% of the mean size). Their spread doesn't show this error, and how it's shared among the steps is unknown.", "A random 75 early fragments were searched again, about three times as hard and from another seed. In rev-vdW-DF2 that found a state over 0.1 eV lower (3% of a mean formation energy) in 6 of them, by at most 0.8 eV. The larger ones among them had had about 50 to 65 starts on PET-MAD, where later ones have 112."], "first_starts_that_became_something_else_on_PET-MAD": {"MoOCl* + O*": 1}, "adsorption_energy_eV": {"reaction": "MoO2Cl(g) → MoO2Cl*", "unpaired_electrons_in_the_gas": 1, "rev-vdW-DF2": -4.47, "r²SCAN+rVV10": -4.57, "optB88-vdW": -4.44, "RPBE": -2.99, "range": "1.58 eV, 38% of their mean size (0.13 eV without RPBE)", "signs": "agree"}, "formation_energy_eV": {"reaction": "Mo(solid) + HCl(g) + 2 H2O(g) → MoO2Cl* + 2.5 H2(g)", "rev-vdW-DF2": -2.7, "r²SCAN+rVV10": -2.63, "optB88-vdW": -2.98, "RPBE": -1.69, "range": "1.29 eV, 52% of their mean size (0.35 eV without RPBE)", "signs": "agree"}, "desorption": {"about": "Whole, by detailed balance with an ideal gas, assuming that every collision sticks with no barrier, on 15 sites a nm². It may react sooner. The adsorbate's atoms vibrate harmonically on a rigid slab, with imaginary modes and those under 50 cm⁻¹ raised to that, which understates the entropy of what is loosely bound.", "°C": [200, 300, 400], "rev-vdW-DF2_zero_point_change_on_adsorbing_eV": 0.02, "free_energy_of_adsorption_at_10_Pa_eV": {"rev-vdW-DF2": [-3.01, -2.71, -2.42], "r²SCAN+rVV10": [-3.11, -2.81, -2.52], "optB88-vdW": [-2.98, -2.68, -2.39], "RPBE": [-1.53, -1.23, -0.94]}, "log10_rate_constant_per_s": {"rev-vdW-DF2": [-28.2, -20.1, -14.4], "r²SCAN+rVV10": [-29.3, -21.0, -15.2], "optB88-vdW": [-27.9, -19.8, -14.2], "RPBE": [-12.5, -7.1, -3.3], "range": [16.8, 13.9, 11.9], "range_without_RPBE": [1.4, 1.2, 1.0]}}, "in_rev-vdW-DF2": {"bonded": "Mo to 2 Mo and 2 Si; Cl to 1 Mo; O to 1 Mo (×2)", "bonds_to_the_slab_Å": {"Mo1–Si(s)": [2.4, 2.58], "Mo1–Mo(s)": [2.94, 2.94], "Cl2–Mo(s)": [2.92], "O3–Mo(s)": [2.14], "O4–Mo(s)": [2.13]}, "own_bonds_Å": {"Mo1–Cl2": 2.43, "Mo1–O3": 1.84, "Mo1–O4": 1.84}, "bader_charge_e": -1.19, "bader_charges_e": {"Mo1": 1.32, "Cl2": -0.56, "O3": -0.98, "O4": -0.98}, "work_function_eV": {"clean": 4.45, "with_it": 4.84}, "d_band_centre_of_the_bonded_atoms_when_clean_eV": -0.11, "largest_move_of_a_slab_atom_Å": 0.2, "wavenumbers_cm-1": "83 90 123 134 179 185 224 260 313 369 682 702", "poses_and_their_eV_above_it_on_the_structures_mesh": [["Mo to 2 Mo and 2 Si; Cl to 1 Mo; O to 1 Mo (×2)", 0.0], ["Mo to 2 Mo and 2 Si; Cl to 1 Mo; O to 1 Mo", 0.1], ["Mo to 2 Mo and 2 Si; O to 1 Mo; O to 1 Mo and 1 Si", 0.14], ["Mo to 2 Mo and 2 Si; Cl to 1 Mo; O to 1 Mo; O to 1 Mo and 1 Si", 0.16]], "structure_Å": "Mo1 0.00 0.00 1.92; Cl2 2.32 -0.46 2.49; O3 -0.32 1.80 2.07; O4 -0.96 -1.56 2.07; Si(s) 1.15 -0.22 -0.17; Si(s) -1.57 0.30 -0.11; Mo(s) -0.66 -2.18 0.06; Mo(s) 0.20 2.27 0.05; Mo(s) 3.63 -0.70 -0.11"}, "run_times": ["a search for a fragment's poses with the learned potential PET-MAD (88 atoms): 534 s on 16 vCPUs (AMD EPYC).", "relaxations with a learned potential, and not DFT (88 atoms): 22 s on one shared H100.", "rev-vdW-DF2 relaxation of a slab, 6 runs (84 to 88 atoms): 23 to 327 s each on 16 vCPUs (AMD EPYC, Intel Xeon).", "rev-vdW-DF2 single point on a slab, with a search for lower electronic states, 3 runs (84 to 88 atoms): 23 to 335 s each on 16 vCPUs (AMD EPYC).", "r²SCAN+rVV10 single point on a slab, with a search for lower electronic states, 2 runs (84 to 88 atoms): 89 to 485 s each on 16 vCPUs (AMD EPYC, Intel Xeon).", "optB88-vdW single point on a slab, with a search for lower electronic states, 2 runs (84 to 88 atoms): 34 to 120 s each on 16 vCPUs (AMD EPYC, Intel Xeon).", "RPBE single point on a slab, with a search for lower electronic states, 2 runs (84 to 88 atoms): 37 to 61 s each on 16 vCPUs (AMD EPYC, Intel Xeon).", "rev-vdW-DF2 force constants of an adsorbate by finite differences in the DFT code (88 atoms): 612 s on 16 vCPUs (Intel Xeon)."]}